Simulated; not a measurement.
{"formula": "Sc2O3", "space_group": "Ia-3", "property": "an insulator's quasiparticle gap, with spin–orbit coupling", "method": {"name": "G₀W₀ with spin–orbit coupling, starting from the crystal as relaxed in r²SCAN", "program": "dft", "run_in": "G₀W₀ from r²SCAN", "as_run": ["G₀W₀ from r²SCAN, by the DFT code, on the structure that r²SCAN relaxed in the DFT code, with the screening's full dependence on frequency and without phonons."], "in_general": "One step of many-body perturbation theory corrects the band edges, usually r²SCAN's. With elements beyond Ni, each then moves as spin–orbit coupling moves it in r²SCAN. Excitons and phonons are left out. On 23 heavy-atom crystals it missed measured gaps by 0.2 eV on average and 0.9 at worst, mostly too wide. Beyond those, CsF's was 0.8 too narrow. Copper's filled d levels make gaps about 1 eV too narrow, probably partly because our basis is incomplete. The DFT code calculates the quasiparticle levels, and r²SCAN's with and without the coupling. Our own scripts extrapolate the first in plane waves and k-points, interpolate them onto the crystal's denser bands, and add the coupling's effect.", "caveats": ["No parameter was fitted to measurement, but r²SCAN is G₀W₀'s usual start here because it came nearest to measured gaps in tests, which may have included this crystal."]}, "notes": ["G₀W₀ from r²SCAN, by the DFT code, on the structure that r²SCAN relaxed in the DFT code, with the screening's full dependence on frequency and without phonons."], "structure": {"cell": {"a": 9.836}, "sites": [["Sc", "8a", 0, 0, 0], ["Sc", "24d", 0.2859, 0, 0.25], ["O", "48e", 0.0955, 0.1415, 0.6311]], "relaxed_in": "r²SCAN", "starting_structure": "a measured one from the Crystallography Open Database"}, "values": {"band_gap_by_G₀W₀_in_eV": 6.51, "least_direct_gap_by_G₀W₀_in_eV": 6.51, "excess_of_the_least_direct_gap_over_the_band_gap_by_G₀W₀_in_eV": 0}, "notes_on_the_results": {"notes": ["Band gap by G₀W₀: 6.51 eV, direct, at Γ. Other k-points, in another valley or along a flat band, lie so near an edge in energy that whether the gap is direct is too close to tell. Taken at face value, the valence band is 0.01 eV lower at a point near k = (0.4, 0, 0) than at Γ. Here k is in the reciprocal axes of the conventional cell. No atom is heavy enough for spin–orbit coupling to matter, so it wasn't calculated.", "In r²SCAN, G₀W₀'s two edge states lie 4.44 eV apart. With bare exact exchange in place of r²SCAN's exchange and correlation they would lie 16.1 eV apart, so screening takes back 9.6 eV. The quasiparticles' weights Z are 0.77 at the top and 0.80 at the bottom.", "Convergence: 16 k-points, with the screening and the empty bands cut off at 100 eV, give an unconverged 6.21 eV. Extrapolating the mesh, from 8 and 16 points, changes that by 0.00 eV. Extrapolating the basis, by runs with harder PAW files and cutoffs of up to 260 eV on a coarser mesh, and by a remainder that is fitted to higher cutoffs in small cells, changes it by +0.30 eV. The numerical error is about ±0.08 eV, mostly from the basis."], "on_the_method": {"caveats": ["The numerical error is about ±0.08 eV, mostly from the basis."], "uncertainty_of_the_calculation": {"band gap": "0.08 eV"}}}, "run_times": {"this_calculation": ["G₀W₀@r²SCAN quasiparticle energies with their ground state, 3 runs (40 atoms): from 3.5 min (1 k-point, 2,450 bands, 165 eV screening cutoff) to 14 min (16 k-points, 1,240 bands, 100 eV screening cutoff) on 16 vCPUs, summing to 29 min.", "G₀W₀@r²SCAN quasiparticle energies with their ground state, 2 runs (40 atoms, 1 k-point): 1.7 min (1,240 bands, 100 eV screening cutoff) and 3.6 min (1,322 bands, 105 eV screening cutoff) on 4 vCPUs (AMD EPYC).", "G₀W₀@r²SCAN quasiparticle energies with their ground state (40 atoms, 1 k-point, 4,689 bands, 260 eV screening cutoff): 7.9 min on 60 vCPUs (AMD EPYC).", "r²SCAN single point with band energies (40 atoms, 3×3×3 k-mesh, bands at 1 k-point): 9 s on 4 vCPUs (AMD EPYC).", "Together these used 16 vCPU-hours."]}}